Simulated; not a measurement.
{"formula": "Rb2KLuBr6", "space_group": "Fm-3m", "property": "spin–orbit splittings at the band edges", "method": {"name": "r²SCAN with spin–orbit coupling", "program": "dft", "known_error": "In our tests on 11 semiconductors with no atom heavier than tellurium, r²SCAN's split-off energies were typically 5% under the measured ones (in Carrier and Wei, arXiv:cond-mat/0403409), while its gaps are usually too narrow, and its spin splittings have had only one test against measurement (Sakano et al., arXiv:1205.3005)."}, "notes": ["The bands, and so the gap, were made self-consistent with spin–orbit coupling, with no atom moved.", "The crystal has an inversion, which with time reversal keeps every level twofold, so no band's spins are split.", "The remaining notes are on the crystal's structure and ground state.", "The gap of a halide in r²SCAN+rVV10 is typically 25 to 35% too narrow, by our tests."], "structure": {"cell": {"a": 11.483}, "sites": [["Rb", "8c", 0.25, 0.25, 0.25], ["K", "4a", 0, 0, 0], ["Lu", "4b", 0.5, 0.5, 0.5], ["Br", "24e", 0.2641, 0, 0]], "relaxed_in": "r²SCAN+rVV10", "starting_structure": "a calculated one from the Alexandria database"}, "values": {"r²SCAN_gap_without_the_coupling_eV": 4.77, "r²SCAN_gap_with_the_coupling_eV": 4.68, "valence_top_at": "Γ", "conduction_bottom_at": "Γ", "valence_spin_splitting_meV": 0, "valence_spin_splitting_coefficient_α_eV_Å": 0, "conduction_spin_splitting_meV": 0, "conduction_spin_splitting_coefficient_α_eV_Å": 0}, "ground_state": {"method": "r²SCAN+rVV10", "program": "dft", "energy_above_hull_meV_per_atom": 58, "magnetic_order": "none"}, "notes_on_the_results": {"notes": ["Without the coupling, the valence edge at Γ is a threefold level. With it, the second pair of levels there lies under 1 meV lower than the first, and the third 151 meV lower. The closest fit to one threefold level has a split-off energy of 151 meV. That doesn't count as a value, since without the coupling another level lies only 230 meV beyond it, and may be among those pairs.", "Without the coupling, the conduction edge isn't a threefold level that lies clear of the other bands, so it gets no split-off energy."]}, "run_times": {"this_property": ["r²SCAN single point, 2 runs (10 atoms): 9 s (3×3×3 k-mesh) and 12 s (5×5×5 k-mesh) on 4 vCPUs (Intel Xeon).", "r²SCAN single point with band energies, 2 runs (10 atoms, 3×3×3 k-mesh): 9 s (bands at 2 k-points) and 15 s (bands at 22 k-points) on 4 vCPUs (Intel Xeon).", "r²SCAN+SOC single point with band energies (10 atoms, 3×3×3 k-mesh, with a search for the band edges over many further k-points): 10 s on 16 vCPUs (Intel Xeon).", "Together these used 5.7 vCPU-minutes."]}}